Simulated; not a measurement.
{"formula": "NiSeO2", "space_group": "C2", "property": "relaxed structure and formation energy", "method": {"name": "r²SCAN+U+rVV10 (U = 2.4 eV on Ni)", "program": "dft", "known_error": "On oxides and halides with a U in our tests, it missed measured formation enthalpies by 0.03 eV per atom and volumes by 2% on average. Its competing phases and elements may have used any of our builds. Put on one zero, their energies agreed within 0.13 meV per atom in nine of ten, but about one magnetic run in fifty ended in another state."}, "notes": ["A learned potential took the relaxation's first steps, and DFT finished it. No distortion of lower symmetry was looked for, except any that an order of spins or orbitals brings, so the crystal may be unstable against one.", "The hull is built from a list of measured and predicted phases of these elements, in the same method. Most of those were relaxed by a learned potential and then loosely by DFT, which in a few left the potential's cell as it was.", "The energies of the metals with a U, and of O₂, F₂ and Cl₂, each have a shift that is fitted to measured formation enthalpies.", "A label such as Ni1 counts that element's sites, in the structure's order.", "The formation energy is relative to Ni's fitted energy, trigonal Se and O₂'s fitted energy.", "Our list of phases has no other structure of this formula, so none was compared.", "Its gap is called direct or indirect in the zone of the magnetic cell, which is twice as large as the crystal's primitive cell and folds its bands.", "In our tests on oxides of divalent Mn or Ni, the gap in r²SCAN with a U was mostly too narrow, by up to 1.8 eV.", "r²SCAN+U+rVV10 can choose the wrong magnetic order, or give one to a crystal that really has none."], "caution": "Some of these results are doubtful; see the notes after them.", "values": {"formation_energy_eV_per_atom": -0.587, "energy_above_hull_meV_per_atom": 392, "band_gap_eV": 1.17, "gap_is_direct": false, "least_direct_gap_eV": 1.53, "density_g_per_cm3": 4.81, "volume_Å3_per_atom": 14.65, "magnetic_order": "antiferromagnetic", "kind_of_order_is_decided_in_this_method": true, "net_moment_μB_per_formula_unit": 0.0, "dimensions_of_bonding": 2, "is_polar": true, "nearest_neighbours_Å": {"Se–O": 1.72, "Ni–O": 1.92}, "neighbours": {"Ni1": "4 O (2 at 1.94 and 2 at 1.97 Å) [NiO₄, with angles of 88, 99, 134 and 162°]", "Ni2": "2 O at 1.92 Å (92° apart) and 2 Se at 2.26 Å [NiO₂Se₂, with angles of 92, 95 and 155°]", "Se": "2 O at 1.72 and 1.78 Å (101° apart) and 1 Ni at 2.26 Å", "O1": "1 Se at 1.78 Å and 2 Ni at 1.92 and 1.97 Å", "O2": "1 Se at 1.72 Å and 1 Ni at 1.94 Å (Se–O–Ni 124°)"}, "shortest_distances_of_other_pairs_Å": {"Ni–Ni": 2.95}, "lowest_mixture_of_other_formulas": [{"formula": "NiSeO3", "space_group": "Pnma", "share_of_atoms": 0.625, "formation_energy_eV_per_atom": -1.074, "structure_is_from": "the Materials Project"}, {"formula": "NiO", "space_group": "Fm-3m", "share_of_atoms": 0.25, "formation_energy_eV_per_atom": -1.23, "structure_is_from": "the Materials Project"}, {"formula": "Se", "share_of_atoms": 0.125}], "energy_above_that_mixture_meV_per_atom": 392}, "structure": {"cell": {"a": 11.923, "b": 4.365, "c": 4.9, "beta": 113.22}, "sites": [["Ni", "2a", 0, 0, 0], ["Ni", "2b", 0, 0.3755, 0.5], ["Se", "4c", 0.1518, 0.7271, 0.6578], ["O", "4c", 0.1, 0.0694, 0.7664], ["O", "4c", 0.1431, 0.8248, 0.3095]], "relaxed_in": "r²SCAN+U+rVV10 (U = 2.4 eV on Ni)", "before_relaxation": {"source": "a calculated one from the Alexandria database", "space_group": "C2", "cell": {"a": 12.397, "b": 4.419, "c": 5.143, "beta": 112.7}, "sites": [["Ni", "2a", 0, 0, 0], ["Ni", "2b", 0, 0.4094, 0.5], ["Se", "4c", 0.1506, 0.7751, 0.6546], ["O", "4c", 0.0954, 0.098, 0.7765], ["O", "4c", 0.1446, 0.8985, 0.3287]]}}, "notes_on_the_results": {"notes": ["Through its 4 O, Ni1 shares corners with 2 Ni (Ni–O–Ni 98°). Through its 2 O, Ni2 shares corners with 2 Ni (Ni–O–Ni 98°). That count leaves out Se.", "The strongest bonds, judged by their lengths, form layers, and the shortest contact between those is Se–O at 2.96 Å.", "Occupations of the d shells' natural orbitals, out of 1 for each spin, with U = 2.4 eV on Ni: Ni1, majority 1.00 × 2, 0.99 × 2, 0.98 and minority 0.99 × 2, 0.98, 0.20, 0.14; Ni2, majority 0.98, 0.97 × 2, 0.95, 0.72 and minority 0.98, 0.96 × 2, 0.93, 0.38.", "The electrons with a U may settle in several states, and this is the lowest that a search found in this cell."]}, "run_times": {"relaxation_and_ground_state": ["The learned potential PET-OMat, first guess at the structure, which DFT may not use (8 atoms): 9 s on 4 vCPUs (AMD EPYC).", "r²SCAN+U+rVV10 single point, 15 runs: from 8 s (8 atoms, 100 k-points, light settings) to 76 s (8 atoms, 75 k-points, spin-polarised) on 4 vCPUs (AMD EPYC), summing to 5.7 min.", "r²SCAN+U+rVV10 single point, 11 runs (spin-polarised, light settings): from 10 s (16 atoms, 50 k-points) to 1.8 min (8 atoms, 200 k-points) on 16 vCPUs, summing to 5.2 min.", "r²SCAN+U+rVV10 search for the lowest filling of the orbitals, 2 runs (spin-polarised, light settings): 23 s (16 atoms, 12 k-points) and 4.9 min (8 atoms, 30 k-points) on 4 vCPUs (AMD EPYC).", "r²SCAN+U+rVV10 relaxation, 3 runs (spin-polarised): from 20 s (8 atoms, 75 k-points, 10 steps) to 55 s (16 atoms, 160 k-points, 4 steps) on 16 vCPUs (Intel Xeon), summing to 1.8 min.", "r²SCAN+U+rVV10 single point (8 atoms, 100 k-points, spin-polarised, light settings): 25 s on 4 vCPUs (AMD EPYC).", "r²SCAN+U+rVV10 single point, 5 runs (spin-polarised, light settings): from 16 s (8 atoms, 200 k-points) to 60 s (32 atoms, 24 k-points) on 16 vCPUs (Intel Xeon), summing to 2.8 min.", "r²SCAN+U+rVV10 single point with band energies, 3 runs (16 atoms, 160 k-points, spin-polarised): from 14 s (bands at 27 k-points) to 37 s (bands at 89 k-points) on 16 vCPUs, summing to 73 s.", "Together these used 3.7 vCPU-hours."]}}